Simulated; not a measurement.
{"formula": "NbAu2", "space_group": "P6/mmm", "property": "Raman spectrum", "method": {"name": "harmonic modes at Γ, from force constants by perturbation theory in r²SCAN", "program": "The DFT code, with our own scripts for the modes and their symmetries", "known_error": "In our tests on 8 metals, half of 23 measured Raman lines were met within 2.1%, but three were 13 to 15% off."}, "notes": ["The lines' areas aren't calculated.", "The k-points can move a metal's low modes far: in our tests a denser mesh raised one by half in one metal, and made a large imaginary one real in another.", "The values leave out spin–orbit coupling."], "caution": "Some of these results are doubtful; see the notes after them.", "values": {"lines_allowed_by_symmetry": 1, "strongest_line_cm-1": 171, "strongest_line_percent_of_area": null, "strongest_line_efficiency_1e-9_per_cm_per_sr": null, "total_efficiency_1e-9_per_cm_per_sr": null, "lines": [{"frequency_cm-1": 171, "symmetry": "E2g", "kinetic_energy_and_motion": "Au 100%"}], "optical_modes_by_where_symmetry_allows_them": {"Raman": "E2g", "infrared": "A2u + E1u", "neither Raman nor infrared": "B1g"}}, "structure": {"cell": {"a": 4.662, "c": 2.743}, "sites": [["Nb", "1a", 0, 0, 0], ["Au", "2d", "1/3", "2/3", 0.5]], "relaxed_in": "r²SCAN", "starting_structure": "a measured one from the Crystallography Open Database"}, "ground_state": {"method": "r²SCAN", "program": "dft", "energy_above_hull_meV_per_atom": 0, "magnetic_order": "none"}, "notes_on_the_results": {"notes": ["In r²SCAN the crystal has no gap, so any laser would be in resonance.", "In its harmonic spectrum, by frozen waves, a mode at Γ or on the zone's boundary is too soft, beside the calculation's noise, to be sure of its frequency or that it's real.", "The remaining notes are on the crystal's structure and ground state.", "Learned potentials relaxed some other structures of this formula and put them higher, and DFT didn't calculate them, so one may still be lower."]}, "run_times": {"this_property": ["r²SCAN DFPT Γ-point phonons with their ground state (3 atoms, 4,704 k-points): 3.0 min on 16 vCPUs (Intel Xeon)."]}}